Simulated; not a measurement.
{"formula": "Rb2USCl5", "space_group": "I4mm", "property": "band gap", "method": {"name": "HSE06, without phonons or spin–orbit coupling", "program": "dft", "known_error": "We have no test on such magnets, and in our tests on four magnetic dioxides of actinides HSE06 missed the measured gap by 0.3 eV on average."}, "notes": ["Whether the gap is direct is judged in the zone of the magnetic cell, which is twice as large as the crystal's primitive cell and folds its bands.", "Spin–orbit coupling, which is left out, splits a partly filled f shell, and may change this gap markedly.", "The remaining notes are on the crystal's structure and ground state.", "The ground state's moments on uranium are the spins alone, without the orbital moments that spin–orbit coupling brings. The real moments on uranium, and their order, may be quite different, or they may vanish.", "r²SCAN+U can choose the wrong magnetic order, or give one to a crystal that really has none."], "structure": {"cell": {"a": 7.316, "c": 10.515}, "sites": [["Rb", "4b", 0, 0.5, 0], ["U", "2a", 0, 0, 0.2414], ["S", "2a", 0, 0, 0.0136], ["Cl", "2a", 0, 0, 0.4889], ["Cl", "8c", 0.2507, 0.2507, 0.252]], "relaxed_in": "r²SCAN+U (U = 1 eV on uranium)", "starting_structure": "a calculated one from the Alexandria database"}, "values": {"band_gap_eV": 3.05, "gap_type": "indirect", "least_direct_gap_eV": 3.16, "band_gap_with_spin_orbit_eV": null, "sizes_of_the_largest_moments_within_atomic_spheres_μB": {"U": 1.08, "S": 0.1}}, "ground_state": {"method": "r²SCAN+U", "program": "dft", "energy_above_hull_meV_per_atom": 69, "band_gap_eV": 1.98, "band_gap_with_spin_orbit_eV": 1.7, "magnetic_order": "antiferromagnetic"}, "notes_on_the_results": {"notes": ["HSE06 with spin–orbit coupling isn't set up here for magnets. The change that the coupling makes in r²SCAN+U would leave a gap of 2.77 eV, but what it does to this partly filled shell there needn't hold in HSE06.", "The remaining notes are on the crystal's structure and ground state.", "The spins lie 7.3 Å or more apart and hardly couple, so they would be paramagnetic at all but the lowest temperatures."]}, "run_times": {"this_property": ["HSE06 single point with band energies (18 atoms, 18 k-points, bands at 4 k-points, spin-polarised): 7.9 min on 16 vCPUs (Intel Xeon).", "HSE06 single point with band energies (18 atoms, 18 k-points, bands at 4 k-points, spin-polarised): 6.0 min on 32 vCPUs (Intel Xeon).", "PBEsol+U single point, 2 runs (18 atoms, 4 k-points, spin-polarised): 14 to 29 s each on 4 vCPUs (Intel Xeon).", "PBEsol+U search for the lowest filling of the orbitals (18 atoms, 4 k-points, spin-polarised, light settings): 25 s on 4 vCPUs (Intel Xeon).", "Together these used 5.4 vCPU-hours."]}}